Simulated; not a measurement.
{"step": "Co(CO)* → Co* + CO*", "covered_by": "Si*, 18 in the cell, or 16.1 a nm²", "face": "CoSi₂(111)", "about": "Part of a network of reactions for the thermal atomic layer deposition of CoSi2 on itself. The slab was cut from the crystal at rev-vdW-DF2's lattice (a = 5.349 Å), and is 10.7 Å thick, with its lowest 50% of atoms held and Si outermost. In rev-vdW-DF2 it had the lowest surface energy of 18 endings of 9 low-index faces that aren't polar, each in its smallest cell, at chemical potentials midway between those of the film's equilibria with its two neighbouring solids. In rev-vdW-DF2's tests of this slab with Cl, CO and an adatom, a finer k-mesh than the energies' moved an energy of adsorption by up to 0.02 eV (1.6%), a wider cell (where the site was the same) by 0.01 eV (1.2%), and more held layers by 0.09 eV (7.5%), where the percentages are of those energies' mean size.", "method": "Plane-wave PAW DFT in our DFT code. rev-vdW-DF2 made the structures and vibrations, from starts that learned potentials proposed, and r²SCAN+rVV10, optB88-vdW and RPBE are single points on those structures. optB88-vdW is close kin to rev-vdW-DF2, so their agreement shows little. RPBE has no dispersion, so it binds large fragments too weakly, to the slab and to each other. A star marks what is adsorbed. Energies are electronic, with no zero-point energy unless they say so. PET-MAD ran with D3 dispersion. The slab is Co36Si72, with its lowest 54 atoms held, in a cell of 1.12 nm² by 30 Å, with a dipole correction. Its k-mesh is 2×2 shifted for structures and 3×3 shifted for energies, which are extrapolated from a Gaussian smearing of 0.2 eV. Each energy had a search for lower electronic states. rev-vdW-DF2's also tested for a magnet, and the other methods have spin only where it found one. In a bond or a structure the slab's atoms are marked (s) and the layer's (l), and z is from the slab's highest atom under the layer alone. Atoms count as bonded within 1.22 times the sum of their covalent radii plus 0.1 Å, and hollows of different stacking aren't told apart. Wavenumbers are with the slab held still, so by the reduced mass the stretch of a bond to one of its atoms is too low, by up to about half where that atom is much the lighter. The layer is held still too, so the stretch of a heavy atom's bond to one of its light atoms can be several times too low. The layer serves as the surface. Its atoms stay near their places in the lowest arrangement found in which all touch the slab, and none of the slab's moves by over about 1.8 Å. Each energy is taken against that layer alone. Whatever the equation names is added to the whole layer. Whether such a layer would form, or last at a process's temperature, isn't tested here. Each reactant and product is at its lowest found, in a cell of its own with the whole layer.", "the_layer_alone_in_rev-vdW-DF2": {"copies_by_their_bonds": {"Si to 1 Si": 9, "Si to 1 Co and 3 Si": 9}, "contacts_of_bonding_length_between_copies": {"Si–Si": 27}}, "search": "The learned potential PET-MAD began 18 scans and 40 guesses with the bonds half made, and refined the lowest. DFT tried 4 of its lowest paths, and a lower one may exist. Moves between sites are taken to be faster than the step.", "known_errors": ["Against 15 barriers of small molecules on Ru, Rh, Ir and NiAl, derived from measurements (three are those of functionals that match molecular beams, one of them RPBE), the mean absolute error was 0.41 eV (46% of the mean size) in rev-vdW-DF2, 0.50 (55%) in r²SCAN+rVV10, 0.35 (39%) in optB88-vdW and 0.16 (18%) in RPBE. On average rev-vdW-DF2 put the 7 from the gas 0.56 eV (77%) too low, the 5 splittings on the surface 0.29 eV (31%) too low and the 3 recombinations 0.28 eV (22%) too high. In rev-vdW-DF2, 29 differences between them of over 0.2 eV (0.87 on average) were 58% off, and 86% had the right sign. So rev-vdW-DF2 missed our pass mark (0.2 eV and 25%, with differences under 50% off and 85% right in sign). RPBE met it. Trends between faces are barely tested. No measured case had a halogen, a precursor or a large ligand, or was on Mo or a silicide.", "In all 26 whole reactions that were checked against tabulated enthalpies (of metal halides, carbonyls and RuO₄), all four methods put the way from the gaseous precursor to the film too far uphill, by a mean 1.6 to 1.9 eV a molecule (47% to 57% of the mean size). Their spread doesn't show this error, and how it's shared among the steps is unknown.", "That check is of clean faces. Among spectators only two values were checked, water's binding among O on Ru and CO's barrier to burning among O on Rh (with 0.44 of a layer, against the measured 0.5), and the mean absolute error was 0.18 eV (20% of the mean size) in rev-vdW-DF2, 0.33 (37%) in r²SCAN+rVV10, 0.18 (21%) in optB88-vdW and 0.27 (30%) in RPBE. These are too few for a pass.", "A lower arrangement may exist. A fragment that is no step's reactant has seldom had such a start.", "Of 161 random states and tops on covered faces, a search twice as long from another seed found one lower by over 0.1 eV for 29 (18%), by 1.12 eV at most, and only a higher one for 25. It found one for 1 of the 2 that had none.", "In 14 random cases with no spin in the narrower cells, VASP's r²SCAN+rVV10 gave the saddles' heights over their two ends within 0.008 eV of this program's on average (1.0% of their mean size), and 0.04 eV at worst."], "outcome": "The top is a saddle that was converged on DFT's forces, with a negative curvature along its mode. DFT relaxations from its two sides gave the structures before and after it. Those could stop at 0.05 eV/Å, so either may be a shelf and no true minimum.", "top_above_the_reactants_eV": {"covered": {"rev-vdW-DF2": 1.75, "r²SCAN+rVV10": 1.88, "optB88-vdW": 1.81, "RPBE": 1.86, "range": "0.13 eV, 7% of their mean size (0.13 eV without RPBE)"}, "clean": {"rev-vdW-DF2": 1.57, "r²SCAN+rVV10": 1.36, "optB88-vdW": 1.58, "RPBE": 1.61}}, "top_above_the_products_eV": {"covered": {"rev-vdW-DF2": -0.02, "r²SCAN+rVV10": 0.03, "optB88-vdW": -0.02, "RPBE": -0.01, "range": "0.05 eV, of values near zero (0.05 eV without RPBE)"}, "clean": {"rev-vdW-DF2": 1.08, "r²SCAN+rVV10": 1.16, "optB88-vdW": 1.04, "RPBE": 1.08}}, "reaction_energy_eV": {"covered": {"rev-vdW-DF2": 1.77, "r²SCAN+rVV10": 1.85, "optB88-vdW": 1.83, "RPBE": 1.87, "range": "0.10 eV, 5% of their mean size (0.08 eV without RPBE)", "signs": "agree"}, "clean": {"rev-vdW-DF2": 0.49, "r²SCAN+rVV10": 0.19, "optB88-vdW": 0.54, "RPBE": 0.53}}, "rise_of_the_top_from_the_clean_face_eV": {"rev-vdW-DF2": 0.89, "r²SCAN+rVV10": 1.28, "optB88-vdW": 0.93, "RPBE": 0.96, "range": "0.39 eV, 38% of their mean size (0.39 eV without RPBE)", "signs": "agree"}, "rates": {"about": "By transition-state theory, at kT/h over the highest in free energy of the top and the two sides, with no tunnelling, diffusion or count of equivalent paths. Where two fragments meet, a constant is per site, and is to be multiplied by both coverages. The adsorbate's atoms vibrate harmonically on a rigid slab, with imaginary modes and those under 50 cm⁻¹ raised to that, which understates the entropy of what is loosely bound. They leave out the layer's own vibrations and the entropy of its arrangements.", "°C": [200, 300, 400], "forward": {"rev-vdW-DF2_zero_point_change_to_the_top_eV": -0.04, "rev-vdW-DF2_prefactor_over_the_top_at_300_°C_per_s": "3.6e+12", "log10_rate_constant_per_s": {"rev-vdW-DF2": [-5.7, -2.5, -0.2], "r²SCAN+rVV10": [-7.1, -3.6, -1.2], "optB88-vdW": [-6.4, -3.1, -0.7], "RPBE": [-6.9, -3.4, -1.0], "range": [1.4, 1.1, 1.0], "range_without_RPBE": [1.4, 1.1, 1.0]}}, "backward": {"rev-vdW-DF2_zero_point_change_to_the_top_eV": -0.01, "rev-vdW-DF2_prefactor_over_the_top_at_300_°C_per_s": "1.7e+12", "log10_rate_constant_per_s": {"rev-vdW-DF2": [12.5, 12.5, 12.5], "r²SCAN+rVV10": [12.0, 12.1, 12.1], "optB88-vdW": [12.5, 12.5, 12.5], "RPBE": [12.4, 12.4, 12.4], "range": [0.5, 0.4, 0.4], "range_without_RPBE": [0.5, 0.4, 0.4]}}}, "in_rev-vdW-DF2": {"apart": {"Co(CO)*": "Co to 4 Si", "Co*": "Co to 6 Si", "CO*": "C to 1 Si"}, "along_the_path": {"before": {"eV_against_the_top_on_the_structures_mesh": -1.55, "parting_Co1–C2_Å": 1.74, "bonded": "Co to 6 Si"}, "top": {"eV_against_the_top_on_the_structures_mesh": 0.0, "parting_Co1–C2_Å": 3.06, "bonded": "Co to 6 Si; C to 1 Si"}, "after": {"eV_against_the_top_on_the_structures_mesh": -0.03, "parting_Co1–C2_Å": 3.54, "bonded": "Co to 6 Si; C to 1 Si"}}, "at_the_top": {"bonds_to_the_slab_Å": {"Co1–Si(l)": [2.23, 2.26, 2.26, 2.38, 2.4, 2.5], "C2–Si(l)": [1.86]}, "own_bonds_Å": {"C2–O3": 1.15}, "bader_charge_e": -0.82, "bader_charges_e": {"Co1": -0.33, "C2": 0.55, "O3": -1.04}, "work_function_eV": {"the_layer_alone": 5.13, "with_it": 5.02}, "wavenumbers_cm-1": "17 44 158 211 216 223 286 345 1950", "structure_Å": "Co1 0.00 0.00 2.77; C2 0.70 -2.52 4.35; O3 0.95 -2.56 5.47; Si(l) 0.07 -2.23 2.62; Si(l) 0.00 2.19 1.56; Si(l) -1.90 1.23 2.78; Si(l) 1.90 1.22 2.73; Si(l) -1.83 -0.94 1.59; Si(l) 1.85 -0.96 1.57"}}, "doubts": ["Some of these results are doubtful; see the notes after them."], "notes_on_the_results": {"doubts": ["On a rigid slab the saddle has no imaginary mode, so its lowest one is left out of the rates."]}, "run_times": ["a search for a fragment's layers with the learned potential PET-MAD (134 atoms): 4,875 s on 16 vCPUs (AMD EPYC).", "anneals by molecular dynamics, and relaxations with a learned potential, and not DFT (126 atoms): 145 s on one shared H100.", "relaxations with a learned potential, and not DFT (126 atoms): 2 s on one shared H100.", "rev-vdW-DF2 relaxation of a slab in our DFT code, 2 runs (126 atoms): 55 to 87 s each on 16 vCPUs (AMD EPYC).", "rev-vdW-DF2 single point on a slab in our DFT code, with a search for lower electronic states, 4 runs (126 to 129 atoms): 33 to 518 s each on 16 vCPUs (AMD EPYC, Intel Xeon).", "a search for a fragment's poses with the learned potential PET-MAD (129 atoms): 1,236 s on 16 vCPUs (Intel Xeon).", "a search for a step's saddles with the learned potential PET-MAD (129 atoms): 6,730 s on 16 vCPUs (Intel Xeon).", "rev-vdW-DF2 search for a saddle and its ends in our DFT code, with the learned potential PET-MAD choosing the steps (129 atoms): 2,824 s on 16 vCPUs (AMD EPYC).", "r²SCAN+rVV10 single point on a slab in our DFT code, with a search for lower electronic states, 2 runs (126 to 129 atoms): 206 to 220 s each on 16 vCPUs (AMD EPYC).", "optB88-vdW single point on a slab in our DFT code, with a search for lower electronic states, 2 runs (126 to 129 atoms): 64 to 105 s each on 16 vCPUs (AMD EPYC, Intel Xeon).", "RPBE single point on a slab in our DFT code, with a search for lower electronic states, 2 runs (126 to 129 atoms): 55 to 60 s each on 16 vCPUs (AMD EPYC).", "rev-vdW-DF2 force constants of an adsorbate by finite differences in our DFT code (129 atoms): 338 s on 16 vCPUs (AMD EPYC)."]}